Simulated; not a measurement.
{"fragment": "Si2Cl6", "formula": "Si2Cl6", "covered_by": "Cl*, 12 in the cell, or 8.8 a nm²", "face": "C54-TiSi₂(111)", "about": "Part of a network of reactions for the thermal atomic layer deposition of TiSi2 on itself. The slab was cut from the crystal at rev-vdW-DF2's lattice (a = 4.805, b = 8.267, c = 8.541 Å), and is 6.9 Å thick, with its lowest 42% of atoms held and Si outermost. In rev-vdW-DF2 it had the lowest surface energy of 26 endings of 9 low-index faces that aren't polar, each in its smallest cell, at chemical potentials midway between those of the film's equilibria with its two neighbouring solids. In rev-vdW-DF2's tests of this slab with Cl, CO and an adatom, a finer k-mesh than the energies' moved an energy of adsorption by up to 0.01 eV (1.1%), a wider cell (where the site was the same) by 0.006 eV (0.5%), and more held layers by 0.04 eV (3.5%), where the percentages are of those energies' mean size. The film is taken to be this form of the crystal, though it may grow in another, or be amorphous.", "method": "Plane-wave PAW DFT in our DFT code. rev-vdW-DF2 made the structures and vibrations, from starts that learned potentials proposed, and r²SCAN+rVV10, optB88-vdW and RPBE are single points on those structures. optB88-vdW is close kin to rev-vdW-DF2, so their agreement shows little. RPBE has no dispersion, so it binds large fragments too weakly, to the slab and to each other. A star marks what is adsorbed. Energies are electronic, with no zero-point energy unless they say so. PET-MAD ran with D3 dispersion. The slab is Ti24Si48, with its lowest 30 atoms held, in a cell of 1.36 nm² by 30 Å, with a dipole correction. Its k-mesh is 2×2 shifted for structures and 3×3 for energies, which are extrapolated from a Gaussian smearing of 0.2 eV. Each energy had a search for lower electronic states. rev-vdW-DF2's also tested for a magnet, and the other methods have spin only where it found one. In a bond or a structure the slab's atoms are marked (s) and the layer's (l), and z is from the slab's highest atom under the layer alone. Atoms count as bonded within 1.22 times the sum of their covalent radii plus 0.1 Å, and hollows of different stacking aren't told apart. Wavenumbers are with the slab held still, so by the reduced mass the stretch of a bond to one of its atoms is too low, by up to about half where that atom is much the lighter. The layer is held still too, so the stretch of a heavy atom's bond to one of its light atoms can be several times too low. The layer's copies are spectators, and whatever the equation names is added to them. Every structure has that same count, which stay whole on the slab but are arranged anew, and its energy is taken against the layer alone, as its own search arranged it, which needn't be the lowest way. What is added can squeeze the spectators into the rest of a small cell, which can cost more than on a wide face at this coverage. Only a metal atom that is added, bare or in a complex, may bond to spectators, and not if one of its ligands is their like. Any other bond to one counts as another species, and so as another step. Whether such a layer would form, or last at a process's temperature, isn't tested here.", "the_layer_alone_in_rev-vdW-DF2": {"copies_by_their_bonds": {"Cl to 1 Si and 1 Ti": 5, "Cl to 1 Si": 5, "Cl to 1 Si and 2 Ti": 2}, "it_rebuilds_the_face": "It moves atoms of the slab by up to about 1.8 Å."}, "known_errors": ["Against 9 binding energies of H, O and small molecules on Ru, Rh and Ir, derived from measurements, the mean absolute error was 0.33 eV (29% of the mean size) in rev-vdW-DF2, 0.49 (43%) in r²SCAN+rVV10, 0.33 (29%) in optB88-vdW and 0.29 (25%) in RPBE. In rev-vdW-DF2, all of them were too strong. RPBE's error is mostly that of NH₃ and two alkanes, which it binds too weakly or not at all. In rev-vdW-DF2, 7 differences between them of over 0.2 eV (0.61 on average) were 25% off, and 100% had the right sign. So rev-vdW-DF2 missed our pass mark (0.2 eV and 25%, with differences under 50% off and 85% right in sign). Trends between faces are barely tested. No measured case had a halogen, a precursor or a large ligand, or was on Mo or a compound.", "That check is of clean faces. Among spectators only two values were checked, water's binding among O on Ru and CO's barrier to burning among O on Rh (with 0.44 of a layer, against the measured 0.5), and the mean absolute error was 0.18 eV (20% of the mean size) in rev-vdW-DF2, 0.33 (37%) in r²SCAN+rVV10, 0.18 (21%) in optB88-vdW and 0.27 (30%) in RPBE. These are too few for a pass.", "A lower arrangement may exist. A fragment that is no step's reactant has seldom had such a start.", "Of 161 random states and tops on covered faces, a search twice as long from another seed found one lower by over 0.1 eV for 29 (18%), by 1.12 eV at most, and only a higher one for 25. It found one for 1 of the 2 that had none.", "In 14 random cases with no spin in the narrower cells, VASP's r²SCAN+rVV10 gave the saddles' heights over their two ends within 0.008 eV of this program's on average (1.0% of their mean size), and 0.04 eV at worst."], "search": "The learned potential PET-MAD relaxed 112 starts, and then 64 changes to the lowest. The starts brought the free molecule down onto the layer or into a hole in it, or took its poses from the clean face, so a lower form may lie behind a barrier. Some were set aside, as one of the slab's atoms left its site (9 starts); a spectator rose out of contact with the slab (1 start). Another learned potential relaxed the lowest again. DFT relaxed 5 of the proposed structures.", "reaction": "Si2Cl6(g) → Si2Cl6*", "its_energy_eV": {"covered": {"rev-vdW-DF2": -0.46, "r²SCAN+rVV10": -0.49, "optB88-vdW": -0.65, "RPBE": 0.38, "range": "1.03 eV, 208% of their mean size (0.19 eV without RPBE)", "signs": "differ, but only by RPBE's"}, "clean": {"rev-vdW-DF2": -0.49, "r²SCAN+rVV10": -0.5, "optB88-vdW": -0.65, "RPBE": 0.38}}, "rise_from_the_clean_face_eV": {"rev-vdW-DF2": 0.03, "r²SCAN+rVV10": 0.01, "optB88-vdW": -0.01, "RPBE": 0.0, "range": "0.04 eV, of values near zero (0.04 eV without RPBE)", "signs": "too near zero to tell"}, "in_rev-vdW-DF2": {"bonded": "it lies clear of the slab", "bonded_on_the_clean_face": "no bond to the slab", "bonds_to_the_slab_Å": "none, and the nearest contact is 3.81 Å", "own_bonds_Å": {"Cl1–Si2": 2.05, "Si2–Cl3": 2.05, "Si2–Cl4": 2.05, "Si2–Si5": 2.35, "Si5–Cl6": 2.05, "Si5–Cl7": 2.05, "Si5–Cl8": 2.05}, "bader_charge_e": 0.01, "bader_charges_e": {"Cl1": -0.71, "Si2": 2.17, "Cl3": -0.71, "Cl4": -0.72, "Si5": 2.13, "Cl6": -0.71, "Cl7": -0.71, "Cl8": -0.72}, "work_function_eV": {"the_layer_alone": 5.4, "with_it": 5.32}, "wavenumbers_cm-1": "7 11 18 23 29 35 51 65 73 117 118 127 165 167 197 199 228 330 433 560 568 575 579 591", "to_the_nearest_spectators_Å": ["Cl8–Cl(l) 3.42", "Cl8–Cl(l) 3.44", "Cl8–Cl(l) 3.47"], "structure_Å": "Cl1 0.00 0.00 4.84; Si2 -1.60 -1.21 5.26; Cl3 -1.31 -3.05 4.42; Cl4 -1.78 -1.39 7.29; Si5 -3.58 -0.29 4.38; Cl6 -5.19 -1.02 5.41; Cl7 -3.56 1.75 4.49; Cl8 -3.74 -0.88 2.42; Cl(l) -5.24 -3.25 0.47; Cl(l) -2.01 -3.11 0.45; Cl(l) -3.76 2.05 0.55"}, "notes_on_the_results": {"doubts": ["Si2Cl6*, with the layer, moves an atom of the slab by about 1.9 Å, so it doesn't simply lie on the face as that was cut."]}, "run_times": ["a search for a fragment's layers with the learned potential PET-MAD (96 atoms): 2,036 s on 16 vCPUs (AMD EPYC).", "anneals by molecular dynamics, and relaxations with a learned potential, and not DFT (84 atoms): 110 s on one shared H100.", "relaxations with a learned potential, and not DFT, 2 runs (84 to 92 atoms): 1 to 2 s each on one shared H100.", "rev-vdW-DF2 relaxation of a slab in our DFT code, 10 runs (84 to 92 atoms): 70 to 364 s each on 16 vCPUs (AMD EPYC, Intel Xeon).", "rev-vdW-DF2 single point on a slab in our DFT code, with a search for lower electronic states, 6 runs (84 to 92 atoms): 33 to 853 s each on 16 vCPUs (AMD EPYC, Intel Xeon).", "a search for a fragment's poses with the learned potential PET-MAD (80 atoms): 564 s on 16 vCPUs (AMD EPYC).", "a search for a fragment's poses among spectators with the learned potential PET-MAD (92 atoms): 771 s on 16 vCPUs (AMD EPYC).", "r²SCAN+rVV10 single point on a slab in our DFT code, with a search for lower electronic states, 3 runs (84 to 92 atoms): 162 to 491 s each on 16 vCPUs (AMD EPYC, Intel Xeon).", "optB88-vdW single point on a slab in our DFT code, with a search for lower electronic states, 3 runs (84 to 92 atoms): 40 to 59 s each on 16 vCPUs (AMD EPYC, Intel Xeon).", "RPBE single point on a slab in our DFT code, with a search for lower electronic states, 3 runs (84 to 92 atoms): 45 to 121 s each on 16 vCPUs (Intel Xeon).", "rev-vdW-DF2 force constants of an adsorbate by finite differences in our DFT code, 2 runs (92 atoms): 371 to 500 s each on 16 vCPUs (AMD EPYC)."]}